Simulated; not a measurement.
{"formula": "BaHCl3", "space_group": "P2_1/c", "property": "band gap", "method": {"name": "HSE06, without phonons or spin–orbit coupling, but for the values that name the coupling", "program": "dft"}, "structure": {"cell": {"a": 6.714, "b": 8.369, "c": 10.975, "beta": 124.55}, "sites": [["Ba", "4e", 0.164, 0.1223, 0.2387], ["H", "4e", 0.2747, 0.5606, 0.109], ["Cl", "4e", 0.1088, 0.1709, 0.9445], ["Cl", "4e", 0.2936, 0.6587, 0.9652], ["Cl", "4e", 0.334, 0.0005, 0.7428]], "relaxed_in": "r²SCAN+rVV10", "starting_structure": "a calculated one from the Alexandria database"}, "values": {"band_gap_eV": 6.84, "gap_type": "direct", "valence_top_at": "Γ", "conduction_bottom_at": "Γ", "least_direct_gap_eV": 6.84, "band_gap_with_spin_orbit_eV": 6.84}, "ground_state": {"method": "r²SCAN+rVV10", "program": "dft", "energy_above_hull_meV_per_atom": 41, "band_gap_eV": 6.06, "magnetic_order": "none"}, "notes_on_the_results": {"notes": ["Spin–orbit coupling doesn't change the gap in r²SCAN on this structure, and so is taken not to change HSE06's."], "on_the_method": {"known_error": "In our tests on 19 halides to which it gave over 6 eV, HSE06 was 2 eV narrower than the measured gap on average."}}, "run_times": {"this_property": ["HSE06 single point with band energies (20 atoms, 12 k-points, bands at 6 k-points): 16 s on 16 vCPUs (AMD EPYC).", "r²SCAN single point (20 atoms, 24 k-points): 15 s on 4 vCPUs (Intel Xeon).", "r²SCAN single point (20 atoms, 72 k-points): 4 s on 16 vCPUs (AMD EPYC).", "r²SCAN single point with band energies (20 atoms, 24 k-points, bands at 56 k-points): 11 s on 16 vCPUs (Intel Xeon).", "r²SCAN single point with band energies (20 atoms, 24 k-points, bands at 5 k-points): 15 s on 4 vCPUs (Intel Xeon).", "r²SCAN+SOC single point with band energies (20 atoms, 24 k-points, with a search for the band edges over many further k-points): 11 s on 16 vCPUs (AMD EPYC).", "Together these used 13 vCPU-minutes.", "Of these, the runs added for a study of the band edges with spin–orbit coupling (methods run: r²SCAN, r²SCAN+SOC) used 8.9 vCPU-minutes.", "A calculation may also rest on runs that weren't added for it."]}}